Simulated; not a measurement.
{"formula": "YAg3Sc2S6", "space_group": "C2/m", "property": "electric field gradients and quadrupole couplings", "method": {"name": "r²SCAN", "program": "dft", "known_error": "In our tests on 74 crystals, 83 quadrupole couplings of various elements lay typically 10% from the measured ones, and within 25% four times in five, though small ones can be far off."}, "notes": ["The gradients are for atoms at rest. Vzz is the tensor's principal value of largest size. A coupling is the size of eQVzz/h, for the isotope's tabulated quadrupole moment Q (Stone, IAEA, INDC(NDS)-0833, 2021). A site's number counts its element's sites in the structure's order.", "The remaining notes are on the crystal's structure and ground state.", "r²SCAN puts Cu's and Ag's filled d levels too high, so such a compound's gap is typically 0.6 to 1.1 eV too narrow, and can close."], "structure": {"cell": {"a": 15.449, "b": 3.847, "c": 9.164, "beta": 107.83}, "sites": [["Ag", "2a", 0, 0, 0], ["Ag", "4i", 0.3257, 0, 0.5852], ["Y", "2c", 0, 0, 0.5], ["Sc", "4i", 0.3317, 0, 0.1579], ["S", "4i", 0.1603, 0, 0.0236], ["S", "4i", 0.1827, 0, 0.652], ["S", "4i", 0.4934, 0, 0.7072]], "relaxed_in": "r²SCAN", "starting_structure": "a calculated one from the Alexandria database"}, "values": {"sites": {"Ag1": {"Vzz_1e21_V_per_m2": -15.7, "asymmetry": 0.28}, "Ag2": {"Vzz_1e21_V_per_m2": -11.0, "asymmetry": 0.5}, "Y": {"Vzz_1e21_V_per_m2": 3.52, "asymmetry": 0.37}, "Sc": {"Vzz_1e21_V_per_m2": -0.66, "asymmetry": 0.53, "Vzz_axis": "along b", "isotope": "45Sc", "quadrupole_coupling_size_MHz": 3.51, "highest_NQR_line_MHz": 0.731}, "S1": {"Vzz_1e21_V_per_m2": 3.8, "asymmetry": 0.16, "isotope": "33S", "quadrupole_coupling_size_MHz": 6.37, "highest_NQR_line_MHz": 3.2}, "S2": {"Vzz_1e21_V_per_m2": 4.2, "asymmetry": 0.61, "isotope": "33S", "quadrupole_coupling_size_MHz": 7.04, "highest_NQR_line_MHz": 3.74}, "S3": {"Vzz_1e21_V_per_m2": 5.46, "asymmetry": 0.41, "isotope": "33S", "quadrupole_coupling_size_MHz": 9.16, "highest_NQR_line_MHz": 4.7}}}, "ground_state": {"method": "r²SCAN", "program": "dft", "energy_above_hull_meV_per_atom": 31, "magnetic_order": "none"}, "run_times": {"this_property": ["r²SCAN single point with electric field gradients (12 atoms, 160 k-points): 19 s on 4 vCPUs (AMD EPYC)."]}}